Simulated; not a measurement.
{"formula": "Cs2C2O4", "space_group": "P2_1/c", "property": "electric field gradients and quadrupole couplings", "method": {"name": "r²SCAN", "program": "dft", "known_error": "In our tests on 74 crystals, 83 quadrupole couplings of various elements lay typically 10% from the measured ones, and within 25% four times in five, though small ones can be far off."}, "notes": ["The gradients are for atoms at rest. Vzz is the tensor's principal value of largest size. A coupling is the size of eQVzz/h, for the isotope's tabulated quadrupole moment Q (Stone, IAEA, INDC(NDS)-0833, 2021). A site's number counts its element's sites in the structure's order.", "The remaining notes are on the crystal's structure and ground state.", "The gap in r²SCAN is typically 20 to 30% too narrow, by our tests."], "caution": "The crystal's structure or ground state is in some doubt; see the notes after the results.", "structure": {"cell": {"a": 6.587, "b": 10.968, "c": 8.641, "beta": 97.28}, "sites": [["Cs", "4e", 0.2144, 0.2018, 0.0177], ["Cs", "4e", 0.2693, 0.5894, 0.1663], ["C", "4e", 0.1894, 0.5563, 0.7754], ["C", "4e", 0.3343, 0.6085, 0.6671], ["O", "4e", 0.046, 0.625, 0.8052], ["O", "4e", 0.2262, 0.0494, 0.3297], ["O", "4e", 0.2768, 0.6072, 0.5227], ["O", "4e", 0.5002, 0.152, 0.7657]], "relaxed_in": "r²SCAN", "starting_structure": "a measured one from the Crystallography Open Database"}, "values": {"sites": {"Cs1": {"Vzz_1e21_V_per_m2": -5.24, "asymmetry": 0.65, "isotope": "133Cs", "quadrupole_coupling_size_MHz": 0.434, "highest_NQR_line_MHz": 0.089}, "Cs2": {"Vzz_1e21_V_per_m2": -3.89, "asymmetry": 0.5, "isotope": "133Cs", "quadrupole_coupling_size_MHz": 0.322, "highest_NQR_line_MHz": 0.067}, "C1": {"Vzz_1e21_V_per_m2": 4.02, "asymmetry": 0.35}, "C2": {"Vzz_1e21_V_per_m2": 3.94, "asymmetry": 0.31}, "O1": {"Vzz_1e21_V_per_m2": -12.6, "asymmetry": 0.47, "Vzz_axis": "at 89° to its shortest bond (to C)", "isotope": "17O", "quadrupole_coupling_size_MHz": 7.78, "highest_NQR_line_MHz": 2.25}, "O2": {"Vzz_1e21_V_per_m2": -12.6, "asymmetry": 0.5, "Vzz_axis": "at 89° to its shortest bond (to C)", "isotope": "17O", "quadrupole_coupling_size_MHz": 7.81, "highest_NQR_line_MHz": 2.24}, "O3": {"Vzz_1e21_V_per_m2": -12.9, "asymmetry": 0.42, "Vzz_axis": "at 90° to its shortest bond (to C)", "isotope": "17O", "quadrupole_coupling_size_MHz": 7.98, "highest_NQR_line_MHz": 2.32}, "O4": {"Vzz_1e21_V_per_m2": -12.6, "asymmetry": 0.5, "Vzz_axis": "at 90° to its shortest bond (to C)", "isotope": "17O", "quadrupole_coupling_size_MHz": 7.78, "highest_NQR_line_MHz": 2.23}}}, "ground_state": {"method": "r²SCAN", "program": "dft", "energy_above_hull_meV_per_atom": 19, "magnetic_order": "none"}, "notes_on_the_results": {"notes": ["By Löwdin's projections, O2's p orbital along the axis of Vzz holds 1.80 electrons, and the two across it 1.50 each on average; O3's p orbital along the axis of Vzz holds 1.81 electrons, and the two across it 1.49 each on average; O4's p orbital along the axis of Vzz holds 1.80 electrons, and the two across it 1.49 each on average. These counts move charge from anions to cations, so they compare only between sites with like neighbours, and to about 0.03 electron. In our tests such counts followed large changes of a gradient, but not always those of about 10%.", "The remaining notes are on the crystal's structure and ground state.", "Learned potentials relaxed some other structures of this formula and put them higher, and DFT didn't calculate them, so one may still be lower."]}, "run_times": {"this_property": ["r²SCAN single point with electric field gradients (32 atoms, 72 k-points): 14 s on 16 vCPUs (AMD EPYC).", "r²SCAN single point (32 atoms, 72 k-points): 23 s on 16 vCPUs (AMD EPYC).", "Together these used 9.9 vCPU-minutes."]}}